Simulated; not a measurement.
{"formula": "SrCa2Pd3Pt6", "space_group": "R-3m", "property": "orbital make-up of the electronic states", "method": {"name": "r²SCAN, with Löwdin's projections of the states", "program": "our DFT code", "known_error": "In our tests on 61 crystals, our DFT code and VASP agreed within 0.05 eV on a centre and 1 point on a share nine times in ten, but another choice of orbitals often changes a share by 10 to 60% of itself, and typically moves a centre by 0.1 eV, or by 0.3 for an early metal's d and 0.7 for a metal's p."}, "notes": ["Our DFT code projects the states on free atoms' orbitals, made orthogonal by Löwdin's method, and our own script averages over energy, so counts and shares are approximate.", "A shell's centre is the mean energy of the middle 80% of its filled states, over all its element's atoms, and its marks are the means around their 10% and 90% points. Its count includes its share of the bonds, so a formally empty shell has one too.", "Energies are from the Fermi level, and states are counted down to −12 eV. A shell may have gaps between its marks, so its centre is a mean and needn't be a level. Weight in a distant band can pull a mark far out, and the centre too.", "Densities of states are of both spins, and are converged to about 5%, except beside narrow peaks and in dips. Those at the Fermi level are averaged over about 0.1 eV, so beside a steep edge they take in its tail.", "The rest of the states lies in shells that aren't named, such as most elements' outer s, or in no orbital, as between the atoms. Most metals' empty p shells aren't projected on, so their neighbours' counts and shares take in part of that weight.", "The empty d shells of Sr and Ca are projected on for the shares, and not for the counts.", "The d shells of Sr and Ca are wide enough to take in part of the neighbours' states, so their weight at the Fermi level can be too high.", "These states are calculated without spin–orbit coupling, which would split Pt 5d."], "values": {"filled_shells": {"Pd 4d": {"electrons_per_atom": 9.4, "centre_eV": -2.75, "lower_mark_eV": -4.8, "upper_mark_eV": -1.0}, "Pt 5d": {"electrons_per_atom": 9.1, "centre_eV": -3.18, "lower_mark_eV": -5.2, "upper_mark_eV": -1.1}}, "states_at_the_fermi_level_per_eV_per_atom": 0.58, "mean_states_per_eV_per_atom_in_ranges_from_the_fermi_level": {"−1.5 to 0 eV": 0.95, "−0.3 to 0 eV": 0.48, "0 to 0.3 eV": 0.59, "0 to 1.5 eV": 0.39}, "shares_at_the_fermi_level_percent": {"Pt 5d": 56, "Pd 4d": 26, "Ca 3d": 2, "Sr 4d": 2, "the rest": 13}, "states_at_the_fermi_level_per_eV_per_atom_of_its_element": {"Sr 4d": 0.15, "Ca 3d": 0.082, "Pd 4d": 0.6, "Pt 5d": 0.65}}, "structure": {"cell": {"a": 5.395, "c": 26.495}, "sites": [["Sr", "3a", 0, 0, 0], ["Ca", "6c", 0, 0, 0.141], ["Pd", "3b", 0, 0, 0.5], ["Pd", "6c", 0, 0, 0.3323], ["Pt", "18h", 0.1653, 0.8347, 0.2482]], "relaxed_in": "r²SCAN", "starting_structure": "a calculated one from the Open Quantum Materials Database"}, "ground_state": {"method": "r²SCAN", "program": "our DFT code", "energy_above_hull_meV_per_atom": 5, "magnetic_order": "none"}, "notes_on_the_results": {"notes": ["Within 1.5 eV of the Fermi level the density of states, per eV and atom and averaged over about 0.1 eV, is highest (1.80) at −1.45 eV. Within 1.5 eV of the Fermi level it is lowest (0.24) at +1.15 eV."]}, "run_times": {"this_property": ["Our DFT code, r²SCAN single point with density of states, 2 runs (12 atoms, 8×8×8 k-mesh, 14×14×14 k-mesh for the density of states): 40 to 46 s each on 16 vCPUs (AMD EPYC).", "Of these, the runs added for the analysis of the shells (methods run: r²SCAN) used 11 vCPU-minutes.", "Of these, the runs added for the analysis of the Fermi level (methods run: r²SCAN) used 12 vCPU-minutes.", "A calculation may also rest on runs that weren't added for it."]}}